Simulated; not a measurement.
{"formula": "Sr2IrAu3Ga4", "space_group": "P-4m2", "property": "Mössbauer parameters", "of": {"nucleus": "193Ir"}, "method": {"name": "r²SCAN", "program": "dft", "known_error": "These runs use's own PAW data, which differ from the ground state's."}, "notes": ["Spin–orbit coupling is left out, which can move the gradients at and beside Ir and Au. In our tests it moved some heavy elements' by next to nothing, and Bi's in Bi₂Se₃ by over half."], "values": {"sites": {"Ir": {"isomer_shift_mm_per_s": -0.21, "quadrupole_splitting_mm_per_s": -0.67, "Vzz_1e21_V_per_m2": -4.36, "asymmetry": 0, "Vzz_axis": "along c"}}}, "structure": {"cell": {"a": 4.321, "c": 10.992}, "sites": [["Sr", "2g", 0, 0.5, 0.2475], ["Ir", "1a", 0, 0, 0], ["Au", "1b", 0.5, 0.5, 0], ["Au", "2g", 0, 0.5, 0.638], ["Ga", "1c", 0.5, 0.5, 0.5], ["Ga", "1d", 0, 0, 0.5], ["Ga", "2g", 0, 0.5, 0.8764]], "relaxed_in": "r²SCAN", "starting_structure": "a calculated one from the Alexandria database"}, "ground_state": {"method": "r²SCAN", "program": "dft", "energy_above_hull_meV_per_atom": 36, "magnetic_order": "none"}, "notes_on_the_results": {"notes": ["The parameters are for atoms at rest. Velocities are for the γ ray of 73 keV. The splitting has the sign of eQVzz, for the ground level's tabulated quadrupole moment Q of +751 mb (Stone, IAEA, INDC(NDS)-0833, 2021).", "At Ir, a coarser mesh of k-points changes the quadrupole splitting by 0.07 mm/s.", "By Löwdin's projections in the DFT code, Ir's d orbitals hold 8.15 electrons, and dxy + dx²−y² − (dxz + dyz)/2 − dz² is −0.19, with z along the axis of Vzz. These counts move charge from anions to cations, so they compare only between sites with like neighbours, and to about 0.03 electron. A positive imbalance makes Vzz more positive, but uneven p orbitals, which aren't counted, often outweigh it.", "The isomer shift is against Ir metal, from the density at the nucleus by a straight line that is fitted to the measured shifts of 7 sites. So few sites make the known error itself unsure, and five of them are complex ions, which we calculated in salts of our own choice."]}, "run_times": {"this_property": ["r²SCAN single point with electric field gradients (10 atoms, 1,960 k-points): 3.9 min on 4 vCPUs (Intel Xeon).", "r²SCAN single point with electric field gradients on a coarser k-mesh as a check (10 atoms, 968 k-points): 49 s on 4 vCPUs (Intel Xeon).", "r²SCAN single point (10 atoms, 432 k-points): 43 s on 4 vCPUs (AMD EPYC).", "Together these used 22 vCPU-minutes."]}}